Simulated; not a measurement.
{"step": "SiHCl3* → SiCl3* + H*", "covered_by": "PF3*, 5 in the cell, or 4.0 a nm²", "face": "tetragonal MoSi₂(112)", "about": "Part of a network of reactions for the thermal atomic layer deposition of MoSi2 on itself. The slab was cut from the crystal at rev-vdW-DF2's lattice (a = 3.215, c = 7.867 Å), and is 8.3 Å thick, with its lowest 57% of atoms held and Si outermost. In rev-vdW-DF2 it had the lowest surface energy of 19 endings of 9 low-index faces that aren't polar, each in its smallest cell, at chemical potentials midway between those of the film's equilibria with its two neighbouring solids. In rev-vdW-DF2's tests of this slab with Cl, CO and an adatom, a finer k-mesh than the energies' moved an energy of adsorption by up to 0.02 eV (1.8%), a wider cell (where the site was the same) by 0.03 eV (2.3%), and more held layers by 0.09 eV (7.4%), where the percentages are of those energies' mean size. Its outer atoms shift off their symmetric places, in patterns that lie within 0.02 eV a cell of one another. The film is taken to be this form of the crystal, though it may grow in another, or be amorphous.", "method": "Plane-wave PAW DFT in our DFT code. rev-vdW-DF2 made the structures and vibrations, from starts that learned potentials proposed, and r²SCAN+rVV10, optB88-vdW and RPBE are single points on those structures. optB88-vdW is close kin to rev-vdW-DF2, so their agreement shows little. RPBE has no dispersion, so it binds large fragments too weakly, to the slab and to each other. A star marks what is adsorbed. Energies are electronic, with no zero-point energy unless they say so. PET-MAD ran with D3 dispersion. The slab is Mo24Si60, with its lowest 48 atoms held, in a cell of 1.24 nm² by 30 Å, with a dipole correction. Its k-mesh is 2×2 shifted for structures and 3×3 for energies, which are extrapolated from a Gaussian smearing of 0.2 eV. Each energy had a search for lower electronic states. rev-vdW-DF2's also tested for a magnet, and the other methods have spin only where it found one. In a bond or a structure the slab's atoms are marked (s) and the layer's (l), and z is from the slab's highest atom under the layer alone. Atoms count as bonded within 1.22 times the sum of their covalent radii plus 0.1 Å, and hollows of different stacking aren't told apart. Wavenumbers are with the slab held still, so by the reduced mass the stretch of a bond to one of its atoms is too low, by up to about half where that atom is much the lighter. The layer is held still too, so the stretch of a heavy atom's bond to one of its light atoms can be several times too low. The layer's copies are spectators, and whatever the equation names is added to them. Every structure has that same count, which stay whole on the slab but are arranged anew, and its energy is taken against the layer alone, as its own search arranged it, which needn't be the lowest way. What is added can squeeze the spectators into the rest of a small cell, which can cost more than on a wide face at this coverage. Only a metal atom that is added, bare or in a complex, may bond to spectators, and not if one of its ligands is their like. Any other bond to one counts as another species, and so as another step. Whether such a layer would form, or last at a process's temperature, isn't tested here. Each reactant and product is at its lowest found, in a cell of its own with the whole layer. But SiHCl3* was sought by landing the free molecule, so a lower form may lie behind a barrier. A path may pass through such a form, and the values still count from the given one.", "the_layer_alone_in_rev-vdW-DF2": {"copies_by_their_bonds": {"P to 1 Si": 3, "P to 1 Mo and 1 Si": 2}}, "search": "The learned potential PET-MAD began 18 scans and 40 guesses with the bonds half made, tried tops in 80 further arrangements of the spectators, and refined the lowest.", "known_errors": ["Against 15 barriers of small molecules on Ru, Rh, Ir and NiAl, derived from measurements (three are those of functionals that match molecular beams, one of them RPBE), the mean absolute error was 0.41 eV (46% of the mean size) in rev-vdW-DF2, 0.50 (55%) in r²SCAN+rVV10, 0.35 (39%) in optB88-vdW and 0.16 (18%) in RPBE. On average rev-vdW-DF2 put the 7 from the gas 0.56 eV (77%) too low, the 5 splittings on the surface 0.29 eV (31%) too low and the 3 recombinations 0.28 eV (22%) too high. In rev-vdW-DF2, 29 differences between them of over 0.2 eV (0.87 on average) were 58% off, and 86% had the right sign. So rev-vdW-DF2 missed our pass mark (0.2 eV and 25%, with differences under 50% off and 85% right in sign). RPBE met it. Trends between faces are barely tested. No measured case had a halogen, a precursor or a large ligand, or was on Mo or a silicide.", "That check is of clean faces. Among spectators only two values were checked, water's binding among O on Ru and CO's barrier to burning among O on Rh (with 0.44 of a layer, against the measured 0.5), and the mean absolute error was 0.18 eV (20% of the mean size) in rev-vdW-DF2, 0.33 (37%) in r²SCAN+rVV10, 0.18 (21%) in optB88-vdW and 0.27 (30%) in RPBE. These are too few for a pass.", "A lower arrangement may exist. A fragment that is no step's reactant has seldom had such a start.", "Of 161 random states and tops on covered faces, a search twice as long from another seed found one lower by over 0.1 eV for 29 (18%), by 1.12 eV at most, and only a higher one for 25. It found one for 1 of the 2 that had none.", "In 14 random cases with no spin in the narrower cells, VASP's r²SCAN+rVV10 gave the saddles' heights over their two ends within 0.008 eV of this program's on average (1.0% of their mean size), and 0.04 eV at worst."], "outcome": "Its barrier is unknown, which doesn't show that the step is slow. At the top that was found, a spectator had reacted or been pushed off, or an atom of the slab had left its site. That may mean that the layer leaves it no room or reacts with it, or only that the search failed.", "doubts": ["Some of these results are doubtful; see the notes after them."], "notes_on_the_results": {"doubts": ["In rev-vdW-DF2 1 of 6 starts of SiHCl3* didn't stay as they were. The lowest of those bonded to a spectator, or changed or pushed off one, 0.08 eV above the given state.", "H*, with the layer, moves an atom of the slab by about 0.87 Å, so it doesn't simply lie on the face as that was cut.", "In rev-vdW-DF2 1 of 3 starts of H* didn't stay as they were. The lowest of those moved an atom of the surface by 2.1 Å, 0.18 eV below the given state, which may be short-lived."]}, "run_times": ["a search for a fragment's layers with the learned potential PET-MAD (112 atoms): 2,084 s on 16 vCPUs (AMD EPYC).", "anneals by molecular dynamics, and relaxations with a learned potential, and not DFT (104 atoms): 115 s on one shared H100.", "relaxations with a learned potential, and not DFT (104 atoms): 2 s on one shared H100.", "rev-vdW-DF2 relaxation of a slab in our DFT code, 4 runs (104 atoms): 227 to 426 s each on 16 vCPUs (AMD EPYC).", "rev-vdW-DF2 single point on a slab in our DFT code, with a search for lower electronic states, 4 runs (104 to 109 atoms): 51 to 736 s each on 16 vCPUs (AMD EPYC, Intel Xeon).", "a search for a fragment's poses with the learned potential PET-MAD (89 atoms): 430 s on 16 vCPUs (AMD EPYC).", "a search for a step's saddles with the learned potential PET-MAD, 2 runs (89 to 109 atoms): 1,143 to 2,093 s each on 16 vCPUs (AMD EPYC).", "a search for a fragment's poses among spectators with the learned potential PET-MAD (109 atoms): 647 s on 16 vCPUs (AMD EPYC).", "rev-vdW-DF2 search for a saddle and its ends in our DFT code, with the learned potential PET-MAD choosing the steps (109 atoms): 1,858 s on 16 vCPUs (AMD EPYC).", "r²SCAN+rVV10 single point on a slab in our DFT code, with a search for lower electronic states, 2 runs (104 to 109 atoms): 326 to 345 s each on 16 vCPUs (Intel Xeon).", "optB88-vdW single point on a slab in our DFT code, with a search for lower electronic states, 2 runs (104 to 109 atoms): 58 to 70 s each on 16 vCPUs (AMD EPYC, Intel Xeon).", "RPBE single point on a slab in our DFT code, with a search for lower electronic states, 2 runs (104 to 109 atoms): 65 to 78 s each on 16 vCPUs (Intel Xeon).", "rev-vdW-DF2 force constants of an adsorbate by finite differences in our DFT code (109 atoms): 492 s on 16 vCPUs (AMD EPYC)."]}